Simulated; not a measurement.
{"series": "Core levels after a step on hydroxylated α-Al₂O₃(0001), with 15.3 bridging OH per nm²: first a precursor of Al binds at O–H and loses Me as CH₄; and in this step the grafted group loses Me as CH₄ to another O–H", "what_changes": "the rest of the precursor", "about": "These values are gathered from the members' own records, and the series may have further members that aren't given here. A pair of members is compared in the methods that have both. The methods disagree on it if two put it in opposite orders, each by more than any stated margin, and it's otherwise too close to tell if one is within that margin. Signs are counted likewise. A percentage is null where the mean size is within the margin. Agreement between methods doesn't show that they're right.", "quantities": [{"quantity": "Al 2p3/2 binding energy from the clean face's vacuum level, in eV", "methods_and_checks": ["Plane-wave PAW DFT in VASP 6.6.1, as the difference of total energies with and without a core hole, corrected on a surface for the hole's periodic images. Each functional takes the same structure, which r²SCAN+rVV10 in our DFT code relaxed, mostly from a learned potential's proposal. Each element's binding energies are tied to one measured line, so the functionals' agreement on their size shows little, and it's their changes between members that test them. The runs have a frozen core, and on our test molecules r²SCAN's 2p shifts of Al, Si, P and S were on average 6 to 7% larger than all-electron PySCF's, by up to 0.6 eV, and some metals' were off by as large a share or more. A small shift whose initial- and final-state parts nearly cancel can be off by a larger one. A member with unlike atoms of an element gives the sort that its note names. Unless the quantity names an element, that atom can be of another element from one member to the next, as the one that binds comes first. Outside metals each face has its own zero, its vacuum level, so a change of binding energy between faces includes that of their potentials, and spectra wouldn't show it as it stands. Members can differ in their site and coverage, and their own records have the known errors."], "members": [{"member": "AlMe₂(OiPr) monomer", "note": "2p3/2 of Al in C3H7AlO, bonded to O, and to 3 O of the surface; its sort is unchecked against measurements", "r²SCAN": 77.34, "HSE06": 77.29, "PBEsol": 77.2}, {"member": "AlMe₂Cl monomer", "note": "2p3/2 of Al in AlCl, bonded to Cl, and to 3 O of the surface; its sort is unchecked against measurements", "r²SCAN": 78.04, "HSE06": 77.98, "PBEsol": 77.86}, {"member": "AlMe₃ monomer", "note": "2p3/2 of Al in CH3Al, bonded to C, and to 3 O of the surface; its sort is unchecked against measurements", "r²SCAN": 77.25, "HSE06": 77.19, "PBEsol": 77.13}], "agreement": {"margin": 0.1, "all methods": {"on_each_member's_sign": {"agree": 3, "disagree": 0}, "on_each_pair's_order": {"agree": 2, "disagree": 0, "too_close_to_tell": 1}}, "HSE06 against r²SCAN": {"on_each_member's_sign": {"agree": 3, "disagree": 0}, "on_each_pair's_order": {"agree": 2, "disagree": 0, "too_close_to_tell": 1}, "mean_difference": -0.0567, "mean_absolute_difference_as_percent_of_the_mean_size": 0.1, "mean_absolute_difference_in_changes_between_members_as_percent_of_their_mean_size": 1.3}, "PBEsol against r²SCAN": {"on_each_member's_sign": {"agree": 3, "disagree": 0}, "on_each_pair's_order": {"agree": 2, "disagree": 0, "too_close_to_tell": 1}, "mean_difference": -0.147, "mean_absolute_difference_as_percent_of_the_mean_size": 0.2, "mean_absolute_difference_in_changes_between_members_as_percent_of_their_mean_size": 7.6}}}, {"quantity": "C 1s binding energy from the clean face's vacuum level, in eV", "methods_and_checks": ["Plane-wave PAW DFT in VASP 6.6.1, as the difference of total energies with and without a core hole, corrected on a surface for the hole's periodic images. Each functional takes the same structure, which r²SCAN+rVV10 in our DFT code relaxed, mostly from a learned potential's proposal. Each element's binding energies are tied to one measured line, so the functionals' agreement on their size shows little, and it's their changes between members that test them. The runs have a frozen core, and on our test molecules r²SCAN's 2p shifts of Al, Si, P and S were on average 6 to 7% larger than all-electron PySCF's, by up to 0.6 eV, and some metals' were off by as large a share or more. A small shift whose initial- and final-state parts nearly cancel can be off by a larger one. A member with unlike atoms of an element gives the sort that its note names. Unless the quantity names an element, that atom can be of another element from one member to the next, as the one that binds comes first. Outside metals each face has its own zero, its vacuum level, so a change of binding energy between faces includes that of their potentials, and spectra wouldn't show it as it stands. Members can differ in their site and coverage, and their own records have the known errors."], "members": [{"member": "AlMe₂(OiPr) monomer", "note": "1s of C in C3H7AlO, bonded to H, O and 2 C; its sort is unchecked against measurements", "r²SCAN": 290.23, "HSE06": 290.26, "PBEsol": 290.26}, {"member": "AlMe₃ monomer", "note": "1s of C in CH3Al, bonded to 3 H and Al; its sort is unchecked against measurements", "r²SCAN": 287.77, "HSE06": 287.81, "PBEsol": 287.86}], "agreement": {"margin": 0.1, "all methods": {"on_each_member's_sign": {"agree": 2, "disagree": 0}, "on_each_pair's_order": {"agree": 1, "disagree": 0}}, "HSE06 against r²SCAN": {"on_each_member's_sign": {"agree": 2, "disagree": 0}, "on_each_pair's_order": {"agree": 1, "disagree": 0}, "mean_difference": 0.035, "mean_absolute_difference_as_percent_of_the_mean_size": 0.0, "mean_absolute_difference_in_changes_between_members_as_percent_of_their_mean_size": 0.4}, "PBEsol against r²SCAN": {"on_each_member's_sign": {"agree": 2, "disagree": 0}, "on_each_pair's_order": {"agree": 1, "disagree": 0}, "mean_difference": 0.06, "mean_absolute_difference_as_percent_of_the_mean_size": 0.0, "mean_absolute_difference_in_changes_between_members_as_percent_of_their_mean_size": 2.4}}}, {"quantity": "shift from the substrate's own line, of a surface atom that the species has changed, in eV", "methods_and_checks": ["Plane-wave PAW DFT in VASP 6.6.1, as the difference of total energies with and without a core hole, corrected on a surface for the hole's periodic images. Each functional takes the same structure, which r²SCAN+rVV10 in our DFT code relaxed, mostly from a learned potential's proposal. Each element's binding energies are tied to one measured line, so the functionals' agreement on their size shows little, and it's their changes between members that test them. The runs have a frozen core, and on our test molecules r²SCAN's 2p shifts of Al, Si, P and S were on average 6 to 7% larger than all-electron PySCF's, by up to 0.6 eV, and some metals' were off by as large a share or more. A small shift whose initial- and final-state parts nearly cancel can be off by a larger one. A member with unlike atoms of an element gives the sort that its note names. Unless the quantity names an element, that atom can be of another element from one member to the next, as the one that binds comes first. Outside metals each face has its own zero, its vacuum level, so a change of binding energy between faces includes that of their potentials, and spectra wouldn't show it as it stands. Members can differ in their site and coverage, and their own records have the known errors."], "members": [{"member": "AlMe₂(OiPr) monomer", "note": "1s of surface O bonded to 2 Al, and to Al of the species; its sort is unchecked against measurements", "r²SCAN": -0.24, "HSE06": -0.23, "PBEsol": -0.24}, {"member": "AlMe₂Cl monomer", "note": "1s of surface O bonded to 2 Al, and to Al of the species; its sort is unchecked against measurements", "r²SCAN": -0.01, "HSE06": -0.01, "PBEsol": -0.02}, {"member": "AlMe₃ monomer", "note": "1s of surface O bonded to 2 Al, and to Al of the species; its sort is unchecked against measurements", "r²SCAN": -0.17, "HSE06": -0.17, "PBEsol": -0.17}], "agreement": {"margin": 0.1, "all methods": {"on_each_member's_sign": {"agree": 2, "disagree": 0, "too_close_to_tell": 1}, "on_each_pair's_order": {"agree": 2, "disagree": 0, "too_close_to_tell": 1}}, "HSE06 against r²SCAN": {"on_each_member's_sign": {"agree": 2, "disagree": 0, "too_close_to_tell": 1}, "on_each_pair's_order": {"agree": 2, "disagree": 0, "too_close_to_tell": 1}, "mean_difference": 0.00333, "mean_absolute_difference_as_percent_of_the_mean_size": 2.4, "mean_absolute_difference_in_changes_between_members_as_percent_of_their_mean_size": 4.3}, "PBEsol against r²SCAN": {"on_each_member's_sign": {"agree": 2, "disagree": 0, "too_close_to_tell": 1}, "on_each_pair's_order": {"agree": 2, "disagree": 0, "too_close_to_tell": 1}, "mean_difference": -0.00333, "mean_absolute_difference_as_percent_of_the_mean_size": 2.4, "mean_absolute_difference_in_changes_between_members_as_percent_of_their_mean_size": 4.3}}}]}